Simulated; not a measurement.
{"formula": "TiRh2Pt", "space_group": "P4/mmm", "property": "Bader charges", "method": {"name": "r²SCAN, with Bader's analysis of the density", "program": "our DFT code", "known_error": "In our tests on over 100 crystals, our DFT code's and VASP's mean charges of an element differed by 0.01 e in the median, and by about 0.3 e at most, in perchlorates, where our DFT code's match a calculation with all the electrons."}, "notes": ["A Bader charge is not an oxidation state: in a salt it's usually smaller, and in an alloy it also counts how the atoms share the space.", "Our own script averages the atoms' charges, and gives any maximum of the density on a bond between two like atoms of a non-metal or metalloid to those atoms.", "Electrons between the atoms, as in an electride, count as an atom's unless the density has a maximum there.", "The values leave out spin–orbit coupling."], "values": {"mean_charges_e": {"Ti": 1.61, "Rh": -0.38, "Pt": -0.84}, "mean_basin_volumes_Å3": {"Ti": 8.8, "Rh": 15.3, "Pt": 17.6}}, "structure": {"cell": {"a": 3.869, "c": 3.808}, "sites": [["Ti", "1a", 0, 0, 0], ["Rh", "2e", 0, 0.5, 0.5], ["Pt", "1c", 0.5, 0.5, 0]], "relaxed_in": "r²SCAN", "starting_structure": "a calculated one from the Alexandria database"}, "ground_state": {"method": "r²SCAN", "program": "our DFT code", "energy_above_hull_meV_per_atom": 0, "magnetic_order": "none"}, "run_times": {"this_property": ["Our DFT code, r²SCAN single point with Bader charges (4 atoms, 3,456 k-points): 23 s on 4 vCPUs (AMD EPYC)."]}}